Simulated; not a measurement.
{"formula": "AgCd2GaO4", "space_group": "I-42m", "property": "Bader charges", "method": {"name": "r²SCAN, with Bader's analysis of the density", "program": "our DFT code", "known_error": "In our tests on over 100 crystals, our DFT code's and VASP's mean charges of an element differed by 0.01 e in the median, and by about 0.3 e at most, in perchlorates, where our DFT code's match a calculation with all the electrons."}, "notes": ["A Bader charge is not an oxidation state: in a salt it's usually smaller, and in an alloy it also counts how the atoms share the space.", "Our own script averages the atoms' charges, and gives any maximum of the density on a bond between two like atoms of a non-metal or metalloid to those atoms.", "Electrons between the atoms, as in an electride, count as an atom's unless the density has a maximum there.", "The remaining notes are on the crystal's structure and ground state.", "r²SCAN puts Cu's and Ag's filled d levels too high, so such a compound's gap is typically 0.8 to 1.5 eV too narrow, and can close."], "values": {"mean_charges_e": {"Ag": 0.58, "Cd": 1.24, "Ga": 1.89, "O": -1.24}, "mean_basin_volumes_Å3": {"Ag": 20.3, "Cd": 16.7, "Ga": 8.8, "O": 14.0}}, "structure": {"cell": {"a": 5.182, "c": 8.828}, "sites": [["Ag", "2a", 0, 0, 0], ["Cd", "4d", 0, 0.5, 0.25], ["Ga", "2b", 0, 0, 0.5], ["O", "8i", 0.2083, 0.2083, 0.382]], "relaxed_in": "r²SCAN", "starting_structure": "a calculated one, made by putting other elements into a structure from the Materials Project or the Crystallography Open Database and relaxing it with the learned potential PET-OMat"}, "ground_state": {"method": "r²SCAN", "program": "our DFT code", "energy_above_hull_meV_per_atom": 80, "magnetic_order": "none"}, "run_times": {"this_property": ["Our DFT code, r²SCAN single point with Bader charges (8 atoms, 800 k-points): 18 s on 4 vCPUs (AMD EPYC)."]}}